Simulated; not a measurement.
{"formula": "La2Mg4NiIr", "space_group": "Amm2", "property": "orbital make-up of the electronic states", "method": {"name": "r²SCAN, with Löwdin's projections of the states", "program": "our DFT code", "known_error": "In our tests on 61 crystals, our DFT code and VASP agreed within 0.05 eV on a centre and 1 point on a share nine times in ten, but another choice of orbitals often changes a share by 10 to 60% of itself, and typically moves a centre by 0.1 eV, or by 0.3 for an early metal's d and 0.7 for a metal's p."}, "notes": ["Our DFT code projects the states on free atoms' orbitals, made orthogonal by Löwdin's method, and our own script averages over energy, so counts and shares are approximate.", "A shell's centre is the mean energy of the middle 80% of its filled states, over all its element's atoms, and its marks are the means around their 10% and 90% points. Its count includes its share of the bonds, so a formally empty shell has one too.", "Energies are from the Fermi level, and states are counted down to −12 eV, or −17 for La 5d. A shell may have gaps between its marks, so its centre is a mean and needn't be a level. Weight in a distant band can pull a mark far out, and the centre too.", "Densities of states are of both spins, and are converged to about 5%, except beside narrow peaks and in dips. Those at the Fermi level are averaged over about 0.1 eV, so beside a steep edge they take in its tail.", "The d shell of La is wide enough to take in part of the neighbours' states, so its weight in the filled states and at the Fermi level can be too high.", "The f shell of La is empty in the free atom, so its count is mixed in from other states, and its weight in the filled states and at the Fermi level depends much on the projection.", "These states are calculated without spin–orbit coupling, which would split Ir 5d."], "caution": "Some of these results are doubtful; see the notes after them.", "values": {"filled_shells": {"La 5d": {"electrons_per_atom": 2.7, "centre_eV": -1.94, "lower_mark_eV": -3.8, "upper_mark_eV": -0.3}, "La 4f": {"electrons_per_atom": 0.2, "centre_eV": -1.35, "lower_mark_eV": -2.8, "upper_mark_eV": -0.2}, "Ni 3d": {"electrons_per_atom": 9.0, "centre_eV": -1.57, "lower_mark_eV": -2.1, "upper_mark_eV": -0.9}, "Ir 5d": {"electrons_per_atom": 8.5, "centre_eV": -2.36, "lower_mark_eV": -3.3, "upper_mark_eV": -1.3}}, "states_at_the_fermi_level_per_eV_per_atom": 0.63, "mean_states_per_eV_per_atom_in_ranges_from_the_fermi_level": {"−1.5 to 0 eV": 0.78, "−0.3 to 0 eV": 0.66, "0 to 0.3 eV": 0.51, "0 to 1.5 eV": 0.58}, "shares_at_the_fermi_level_percent": {"La 5d": 40, "Ni 3d": 8, "Ir 5d": 7, "La 4f": 5, "the rest": 40}, "states_at_the_fermi_level_per_eV_per_atom_of_its_element": {"La 5d": 0.99, "La 4f": 0.13, "Ni 3d": 0.41, "Ir 5d": 0.37}}, "structure": {"cell": {"a": 8.42, "b": 4.181, "c": 10.279}, "sites": [["La", "2a", 0, 0, 0], ["La", "2b", 0.5, 0, 0.1245], ["Mg", "4c", 0.1935, 0, 0.7176], ["Mg", "4c", 0.3044, 0, 0.4034], ["Ni", "2a", 0, 0, 0.2858], ["Ir", "2b", 0.5, 0, 0.8352]], "relaxed_in": "r²SCAN", "starting_structure": "a calculated one from the Open Quantum Materials Database"}, "ground_state": {"method": "r²SCAN", "program": "our DFT code", "energy_above_hull_meV_per_atom": 1, "magnetic_order": "none"}, "notes_on_the_results": {"notes": ["Within 1.5 eV of the Fermi level the density of states, per eV and atom and averaged over about 0.1 eV, is highest (2.12) at the lower end of that range. Within 1.5 eV of the Fermi level it is lowest (0.44) at +0.25 eV.", "The rest of the states lies in shells that aren't named, such as most elements' outer s, or in no orbital, as between the atoms. At the Fermi level it is so large that the named shells are a poor description. Most metals' empty p shells aren't projected on, so their neighbours' counts and shares take in part of that weight."]}, "run_times": {"this_property": ["Our DFT code, r²SCAN single point with density of states (8 atoms, 405 k-points, 2,312-point k-mesh for the density of states): 48 s on 16 vCPUs (AMD EPYC)."]}}